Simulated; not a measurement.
{"formula": "Pb2AcPaS6", "space_group": "R3", "property": "Bader charges", "method": {"name": "r²SCAN+rVV10, with Bader's analysis of the density", "program": "our DFT code", "known_error": "In our tests on over 100 crystals, our DFT code's and VASP's mean charges of an element differed by 0.01 e in the median, and by about 0.3 e at most, in perchlorates, where our DFT code's match a calculation with all the electrons."}, "notes": ["A Bader charge is not an oxidation state: in a salt it's usually smaller, and in an alloy it also counts how the atoms share the space.", "Our own script averages the atoms' charges, and gives any maximum of the density on a bond between two like atoms of a non-metal or metalloid to those atoms.", "The values leave out spin–orbit coupling.", "The remaining notes are on the crystal's structure and ground state.", "Few compounds of Pa have been made, so a missing competing phase is likelier than usual.", "Without spin–orbit coupling, the gap in r²SCAN+rVV10 of a compound of Pb, Bi or Po can be far wider than the real one, as it is in PbTe and Bi₂Te₃.", "With spin–orbit coupling a gap in r²SCAN+rVV10 is usually too narrow, so it needn't be nearer the real one than the gap without."], "structure": {"cell": {"a": 7.332, "c": 18.65}, "sites": [["Pb", "3a", 0, 0, 0], ["Pb", "3a", 0, 0, 0.4929], ["Ac", "3a", 0, 0, 0.2084], ["Pa", "3a", 0, 0, 0.6996], ["S", "9b", 0.0011, 0.382, 0.4373], ["S", "9b", 0.0555, 0.6697, 0.2746]], "relaxed_in": "r²SCAN+rVV10", "starting_structure": "a calculated one from the Alexandria database"}, "values": {"mean_charges_e": {"Pb": 1.11, "Ac": 2.11, "Pa": 2.37, "S": -1.12}, "mean_basin_volumes_Å3": {"Pb": 25.9, "Ac": 25.5, "Pa": 19.1, "S": 32.1}}, "ground_state": {"method": "r²SCAN+rVV10", "program": "our DFT code", "energy_above_hull_meV_per_atom": 62, "magnetic_order": "none"}, "run_times": {"this_property": ["Our DFT code, r²SCAN+rVV10 single point with Bader charges (10 atoms, 5×5×5 k-mesh): 81 s on 4 vCPUs (Intel Xeon)."]}}